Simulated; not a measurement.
{"formula": "In4(P2S6)3", "space_group": "P2_1/c", "property": "relaxed structure and ground state", "method": {"name": "BLYP", "program": "dft", "in_general": "The crystal is relaxed with density functional theory in a plane-wave PAW code, using BLYP, a GGA functional, with spin. DFT starts from a learned potential's guess (PET-MAD or PET-OMat) where that lies near the starting structure, and from the starting structure too where the guess goes far. A few collinear magnetic orders are tried wherever a moment survives, and the relaxation keeps the starting symmetry unless such an order lowers it. All this is at 0 K, for perfectly ordered crystals, without zero-point energy, spin–orbit coupling, a Hubbard U or long-range dispersion forces."}, "notes": ["Its formula, as written here, counts as 2 formula units."], "caution": "Some of these results are doubtful; see the notes after them.", "structure": {"cell": {"a": 12.618, "b": 10.946, "c": 19.09, "beta": 100.99}, "sites": [["In", "4e", 0.0025, 0.1494, 0.3238], ["In", "4e", 0.0004, 0.1794, 0.0104], ["P", "4e", 0.0921, 0.0076, 0.8467], ["P", "4e", 0.0926, 0.5137, 0.6774], ["P", "4e", 0.0922, 0.0039, 0.5078], ["S", "4e", 0.1328, 0.5031, 0.575], ["S", "4e", 0.1341, 0.5062, 0.9097], ["S", "4e", 0.1337, 0.1709, 0.903], ["S", "4e", 0.1405, 0.0095, 0.7505], ["S", "4e", 0.1375, 0.6537, 0.068], ["S", "4e", 0.1406, 0.647, 0.4048], ["S", "4e", 0.1407, 0.6744, 0.7283], ["S", "4e", 0.1447, 0.1391, 0.2353], ["S", "4e", 0.1411, 0.1543, 0.5701]], "relaxed_in": "BLYP", "starting_structure": "a measured one from the Crystallography Open Database", "before_relaxation": {"space_group": "P2_1/c", "cell": {"a": 6.842, "b": 10.528, "c": 18.266, "beta": 107.67}, "sites": [["In", "4e", 0.0017, 0.1505, 0.3237], ["In", "4e", 0.0024, 0.1801, 0.012], ["P", "4e", 0.1702, 0.008, 0.8538], ["P", "4e", 0.1697, 0.5129, 0.6851], ["P", "4e", 0.1706, 0.0023, 0.5161], ["S", "4e", 0.2454, 0.5045, 0.5837], ["S", "4e", 0.2462, 0.5104, 0.918], ["S", "4e", 0.2476, 0.1735, 0.9162], ["S", "4e", 0.2523, 0.0173, 0.7567], ["S", "4e", 0.2518, 0.6574, 0.0814], ["S", "4e", 0.259, 0.6532, 0.4138], ["S", "4e", 0.2588, 0.674, 0.7457], ["S", "4e", 0.261, 0.149, 0.2445], ["S", "4e", 0.2622, 0.155, 0.5847]]}}, "values": {"volume_Å3_per_atom": 46.22, "density_g_per_cm3": 1.57, "formation_energy_eV_per_atom": -0.334, "band_gap_eV": 1.2, "least_direct_gap_eV": 1.2, "magnetic_order": "none"}, "measured": ["The calculation began from the structure of COD 2106499 (Diehl and Carpentier, Acta Crystallographica B 34, 1097, 1978)."], "notes_on_the_results": {"notes": ["Relaxed In₄(P₂S₆)₃ (its formula unit is taken as In₂P₃S₉): space group P2_1/c, 56 atoms in the primitive cell, 46.22 Å³ per atom, 1.57 g/cm³", "Neighbours: In1 and In2 have 6 S at 2.64 to 2.96 Å [InS₆ octahedron, uneven bonds, angles 78 to 108°]. P1, P2 and P3 have 3 S at 2.04 to 2.12 Å and 1 P at 2.29 Å. S1, S3 and S5 have 1 P at 2.09 to 2.12 Å and 2 In at 2.74 to 2.96 Å. S2, S4, S6, S7, S8 and S9 have 1 P at 2.04 to 2.06 Å and 1 In at 2.64 to 2.71 Å (P–S–In 100 to 109°). The shortest In–In distance is 3.95 Å.", "The strongest bonds, judged by their lengths, form layers.", "DFT ends in this structure from a learned potential's guess, which lay near the starting structure.", "Formation energy: −0.334 eV per atom, from tetragonal In (space group I4/mmm), black P (space group Cmce; measured enthalpies usually start from red P or else from white P, which lies higher) and orthorhombic S₈ (space group Fddd).", "Magnetism: no moments survive from a start with parallel spins.", "Band gap (BLYP): 1.20 eV, direct, at Γ."], "on_the_method": {"caveats": ["Its layers, chains or molecules are all but unbound in this functional, so its volume probably depends on where the relaxation stopped."]}}, "run_times": {"this_calculation": ["The learned potential PET-MAD, first guess at the structure, which DFT may not use (56 atoms): 12 s on 4 vCPUs (Intel Xeon).", "BLYP single point (56 atoms, 12 k-points, spin-polarised): 40 s on 16 vCPUs (Intel Xeon).", "BLYP relaxation, 3 runs (56 atoms): from 21 s (9 k-points, 2 steps) to 2.7 min (12 k-points, 26 steps) on 16 vCPUs, summing to 4.0 min.", "BLYP single point with band energies, 2 runs (56 atoms, 9 k-points): 33 s (bands at 10 k-points) and 45 s (bands at 22 k-points) on 16 vCPUs.", "Together these used 96 vCPU-minutes."]}}